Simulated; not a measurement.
{"formula": "CuInSeS", "space_group": "Cc", "property": "point defect", "of": {"defect": "Co on Cu's site"}, "method": {"name": "r²SCAN supercell at one k-point, searched from several starting structures in PBEsol, corrected for its size, and set against HSE06's band edges", "program": "VASP 6.6.1, with our DFT code for the band edges and the permittivity, and pydefect 0.10.1 for the correction", "known_error": "Twenty-nine levels of Ti to Cu, nearly all in tetrahedral semiconductors, were 0.2 eV from measured ones on average, but both in gaps of over 3.5 eV were 0.8 too high; formation energies were 0.5 eV off for Schottky and Frenkel pairs, nearly all in halides, and a like calculation of neutral oxygen vacancies was 0.8 eV off."}, "notes": ["Charges from +4 to −2 were calculated, in a supercell of 48 atoms whose images lie 10.6 Å apart. There, at one mean-value k-point, away from Γ, VASP relaxed 37 defect structures with PBEsol, and then, with r²SCAN, the best at each charge that the defect held. A relaxation stops, often at its first step in the second functional, once it is predicted to gain under 4 meV more in the first or 8 meV in the second, and that gain is counted. One that runs out of steps may have up to 50 meV left. The size correction (after Kumagai and Oba) uses a static permittivity of 11.5 to 12.0 by axis, from our DFT code's perturbation theory with r²SCAN. That functional gives this crystal a direct gap of only 0.25 eV, so the permittivity is a rough one, from a coarse k-mesh that avoids the points of high symmetry.", "Only the nearest neighbours are listed, so longer bonds may be left out.", "The remaining notes are on the crystal's structure and ground state.", "r²SCAN puts Cu's and Ag's filled d levels too high, so such a compound's gap is typically 0.6 to 1.1 eV too narrow, and can close."], "caution": "Some of these results are doubtful; see the notes after them.", "structure": {"cell": {"a": 8.006, "b": 8.007, "c": 6.958, "beta": 125.06}, "sites": [["Cu", "4a", 0, 0.1088, 0], ["In", "4a", 0.0193, 0.3709, 0.4992], ["Se", "4a", 0.3713, 0.1419, 0.2489], ["S", "4a", 0.401, 0.3873, 0.7497]], "relaxed_in": "r²SCAN", "starting_structure": "a calculated one from the Open Quantum Materials Database"}, "values": {"host_band_gap_eV": 1.0, "stable_charges": [1, 0], "further_charges_may_be_stable": true, "transition_levels": [{"charges": "+1/0", "above_valence_band_eV": 0.93, "below_conduction_band_eV": 0.07}], "formation_energy_with_fermi_level_at_valence_band_top_eV": {"+1": -0.43, "0": 0.5}, "formation_energy_with_fermi_level_in_mid_gap_eV": 0.07, "growth_for_these_energies": {"favours_the_defect": "most", "chemical_potentials_from_elements_at_0_K_eV": {"Co": 0.0, "Cu": -0.01}, "in_equilibrium_with": ["solid CuInS₂ from the Materials Project", "solid CuInSe₂ from the Materials Project", "solid CoS from our own calculations", "solid InSe from the Materials Project"]}, "unpaired_electrons": {"+1": 3, "0": 2}}, "ground_state": {"method": "r²SCAN", "program": "our DFT code", "energy_above_hull_meV_per_atom": 2, "magnetic_order": "none"}, "notes_on_the_results": {"notes": ["Aligned by the mean electrostatic potential, HSE06's valence-band top lies 0.63 eV below r²SCAN's, and its conduction-band bottom 0.11 eV above r²SCAN's, whose gap is 0.26 eV with the supercell's settings. Unless it is said below, a deep level stays put while those edges move, so its depth changes by that edge's shift.", "At a charge of +1, with three unpaired electrons and 86% of the atoms' spin on one Co, it has 2 S at 2.30 Å and 2 Se at 2.44 Å, where Cu had 2 S at 2.29 Å and 2 Se at 2.45 Å. At a charge of 0, with two unpaired electrons and 94% of the atoms' spin on one Co, it has 2 S at 2.27 Å and 2 Se at 2.45 Å, where Cu had 2 S at 2.29 Å and 2 Se at 2.45 Å.", "These energies put the crystal 2 meV per atom above its competing phases of other formulas, which is within the functional's error, so it is taken as level with them, which narrows the chemical potentials' range or fixes them.", "Where Co has a partly filled d or f shell, its levels are less sure, since r²SCAN misplaces such a shell. At a charge of +2 a state with two unpaired electrons lay lowest in PBEsol, but had some of its charge in a band. So the one that was kept, with no unpaired electrons, may be an excited state, and that charge more stable than it seems.", "These numbers aren't settled, and are only for information. With the Fermi level at the valence-band top, the formation energy came out at 2.51 eV at a charge of +4 and 0.88 eV at +2.", "With the Fermi level at the valence-band top, the formation energy is 2.65 eV at a charge of −1 and 5.09 eV at −2. By these runs those charges are never stable, and in a larger cell the defect may not keep them.", "With the Fermi level less than 0.43 eV above the valence-band top its energy is below zero, so it would form until it had pushed the Fermi level back."]}, "run_times": {"this_property": ["Our DFT code, r²SCAN single point (8 atoms, 60 k-points): 11 s on 4 vCPUs (AMD EPYC).", "Our DFT code, HSE06 single point with band energies (8 atoms, 75 k-points, bands at 1 k-point): 77 s on 16 vCPUs (AMD EPYC).", "Our DFT code, r²SCAN single point with band energies (8 atoms, 5×5×5 k-mesh, bands at 4 k-points): 16 s on 4 vCPUs (AMD EPYC).", "Our DFT code, r²SCAN DFPT permittivity and Born charges with their ground state (8 atoms, 48 k-points): 2.9 min on 16 vCPUs (AMD EPYC).", "Our DFT code, r²SCAN DFPT Γ-point phonons with their ground state (8 atoms, 48 k-points): 13 min on 16 vCPUs (AMD EPYC).", "pydefect, finite-size charge corrections, 37 runs: 2 to 4 s each on 4 vCPUs, summing to 83 s.", "Its runs, timed or not, include those on the perfect crystal, and any on an element, but not those behind its hull of competing phases."]}}